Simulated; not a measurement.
{"formula": "Zr2FeCo", "space_group": "P4/mmm", "property": "optical response and colour of a metal", "method": {"name": "r²SCAN", "program": "dft", "known_error": "In our tests on 21 metals, its reflectance near 633 nm missed the measured one by 4 percentage points in the median, but by 19 to 28 in copper, TiN and AuAl₂, and in an earlier test by 38 in VN."}, "notes": ["The spectrum is that of independent particles, without local fields or spin–orbit coupling. The free electrons' damping isn't calculated, but taken as 0.1 eV. The transitions between bands are smeared by 0.1 eV, and their lifetimes, which would smooth peaks and dips, are left out.", "A reflectance is a flat surface's at normal incidence, and the colour is that of its mirror reflection in daylight. They and ε are means over polarisations. The film is free-standing and has that mean ε, and the sunlight is AM1.5G. The sphere is far smaller than the wavelength, and a value for a range is a mean over photon energy.", "These are the figures of the magnetic order that is given, and can change much with that order. The plasma energy and colour can be far off if the moments are false.", "The lowest plasmon is taken as the first energy at which ε₁ rises through zero with an ε₂ under 2, or under 5 if that zero is sharp. The strongest peak of energy loss can lie far higher. Over 8 eV ε₁ often grazes zero, so the plasmon can be many eV wide, and another zero could have counted. Its energy hasn't been tested against measurement.", "The remaining notes are on the crystal's structure and ground state.", "r²SCAN puts the magnetic metals Cr, Fe and Co too low in energy beside many of their compounds, so one that has been made can seem unstable, most of all where that element is among its competing phases.", "r²SCAN can give a metal moments that are too large, or that the real one lacks, and can choose the wrong order."], "values": {"unscreened_plasma_energy_of_free_electrons_eV": 5.08, "polarisation_of_plasmon_and_onset": "none, as they are those of the mean ε", "lowest_plasmon_eV": 16.45, "interband_onset_eV": null, "reflectance_percent": {"450 nm": 51, "550 nm": 51, "633 nm": 51, "650 nm": 51}, "permittivity_at_633_nm": {"ε1": 7.0, "ε2": 22}, "interband_ε2": {"0.5 eV": 22, "0.75 eV": 17, "1 eV": 15, "1.25 eV": 16, "1.5 eV": 19, "2 eV": 21, "3 eV": 19, "5 eV": 12}, "colour_CIELAB": {"L*": 77, "a*": -1, "b*": 0, "C*": 1}, "sunlight_absorbed_by_an_opaque_piece_percent": 46, "daylight_through_a_10_nm_film_percent": 21, "width_of_hyperbolic_range_eV": 0.0, "absorption_of_a_small_sphere_in_water_um2_per_um3": {"400 to 700 nm": 11, "700 to 1350 nm": 6.0}, "mean_interband_ε2_from_800_to_2500_nm": 17}, "structure": {"cell": {"a": 4.528, "c": 3.201}, "sites": [["Zr", "2e", 0, 0.5, 0.5], ["Fe", "1a", 0, 0, 0], ["Co", "1c", 0.5, 0.5, 0]], "relaxed_in": "r²SCAN", "starting_structure": "a calculated one from the Alexandria database"}, "ground_state": {"method": "r²SCAN", "program": "dft", "energy_above_hull_meV_per_atom": 52, "magnetic_order": "ferromagnetic"}, "notes_on_the_results": {"notes": ["The free electrons' plasma energy is 5.08 eV (5.0 across c and 5.1 along c). The mean ε₁ first rises through zero at 1.09 eV, but with an ε₂ of 17 that is too damped to count as a plasmon. The lowest zero that is sharp, or has little loss, is the plasmon at 16.45 eV.", "Up to 8 eV, the mean ε₂ of the transitions between bands has a local peak of 21 at 1.8 eV. It is already over 1 at 0.3 eV, the lowest energy that is looked at, so no onset is given. A clear window, in which it stays under 1 just above the plasmon, is looked for only where the plasmon lies under 5 eV.", "The absorption of a small sphere of it in water has no strong, clear peak between 0.5 and 5 eV, but rises to 44 μm² per μm³ by 5 eV. The sphere's plasmon needs ε₁ near −3.5 and a small ε₂."]}, "run_times": {"this_property": ["r²SCAN single point with independent-particle optics (4 atoms, 3,456 k-points, 72 bands, k·p interpolation between the k-points, spin-polarised): 4.5 min on 4 vCPUs (Intel Xeon)."]}}